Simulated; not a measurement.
{"fragment": "CH2CHCCH", "formula": "C4H4", "face": "C54-TiSi₂(131)", "about": "Part of a network of reactions for the thermal atomic layer deposition of TiSi2 on itself. The slab was cut from the crystal at rev-vdW-DF2's lattice (a = 4.805, b = 8.267, c = 8.541 Å), and is 7.5 Å thick, with its lowest 50% of atoms held and Si and Ti outermost. In rev-vdW-DF2 its surface energy is 10% above that of the lowest face that was tried, (111), at chemical potentials midway between those of the film's equilibria with its two neighbouring solids. In rev-vdW-DF2's tests of this slab with Cl, CO and an adatom, a finer k-mesh than the energies' moved an energy of adsorption by up to 0.01 eV (0.8%), a wider cell (where the site was the same) by 0.008 eV (0.5%), and more held layers by 0.01 eV (0.7%), where the percentages are of those energies' mean size. By rev-vdW-DF2's static energies this ending would take up more Si even at the film's Si-poor limit, so a lone fragment here binds to a face that would probably be partly covered. The film is taken to be this form of the crystal, though it may grow in another, or be amorphous.", "method": "Plane-wave PAW DFT. rev-vdW-DF2 made the structures and vibrations, from starts that learned potentials proposed, and r²SCAN+rVV10, optB88-vdW and RPBE are single points on those structures. optB88-vdW is close kin to rev-vdW-DF2, so their agreement shows little, and RPBE has no dispersion, so it binds large fragments too weakly. A star marks what is adsorbed. Each fragment is alone in its cell on a clean face, where a film that grows is crowded and rough. Energies are electronic, with no zero-point energy unless they say so. The slab is Ti24Si48, with its lowest 36 atoms held, in a cell of 1.11 nm² by 25 Å, with a dipole correction. Its k-mesh is 2×2 shifted for structures and 3×3 shifted for energies, which are extrapolated from a Gaussian smearing of 0.2 eV. Each energy had a search for lower electronic states. rev-vdW-DF2's also tested for a magnet, and the other methods have spin only where it found one. Free molecules and solids were relaxed in rev-vdW-DF2 too, in cells and meshes of their own, and each method has one cutoff for them and the slab. Atoms count as bonded within 1.22 times the sum of their covalent radii plus 0.1 Å, and hollows of different stacking aren't told apart. Wavenumbers are with the slab held still, so by the reduced mass the stretch of a bond to one of its atoms is too low, by up to about half where that atom is much the lighter.", "search": "The learned potential PET-MAD relaxed 112 starts, which were made by docking it at random sites. It then tried 64 changes to the lowest. Another learned potential relaxed 144 more starts. DFT relaxed 5 of the proposed structures.", "known_errors": ["Against 9 binding energies of H, O and small molecules on Ru, Rh and Ir, derived from measurements, the mean absolute error was 0.33 eV (29% of the mean size) in rev-vdW-DF2, 0.49 (43%) in r²SCAN+rVV10, 0.33 (29%) in optB88-vdW and 0.29 (25%) in RPBE. In rev-vdW-DF2, all of them were too strong. RPBE's error is mostly that of NH₃ and two alkanes, which it binds too weakly or not at all. In rev-vdW-DF2, 7 differences between them of over 0.2 eV (0.61 on average) were 25% off, and 100% had the right sign. So rev-vdW-DF2 missed our pass mark (0.2 eV and 25%, with differences under 50% off and 85% right in sign). Trends between faces are barely tested. No measured case had a halogen, a precursor or a large ligand, or was on Mo or a compound.", "A random 75 early fragments were searched again, about three times as hard and from another seed. In rev-vdW-DF2 that found a state over 0.1 eV lower (3% of a mean formation energy) in 6 of them, by at most 0.8 eV. The larger ones among them had had about 50 to 65 starts on PET-MAD, where later ones have 112."], "first_starts_that_became_something_else_on_PET-MAD": {"cyclo[CCH(CH2)CH]*": 1}, "adsorption_energy_eV": {"reaction": "CH2CHCCH(g) → CH2CHCCH*", "rev-vdW-DF2": -3.55, "r²SCAN+rVV10": -3.74, "optB88-vdW": -3.43, "RPBE": -2.25, "range": "1.49 eV, 46% of their mean size (0.31 eV without RPBE)", "signs": "agree"}, "formation_energy_eV": {"reaction": "4 CH4(g) → CH2CHCCH* + 6 H2(g)", "rev-vdW-DF2": 3.36, "r²SCAN+rVV10": 3.89, "optB88-vdW": 3.37, "RPBE": 4.87, "range": "1.51 eV, 39% of their mean size (0.53 eV without RPBE)", "signs": "agree"}, "desorption": {"about": "Whole, by detailed balance with an ideal gas, assuming that every collision sticks with no barrier, on 15 sites a nm². It may react sooner. The adsorbate's atoms vibrate harmonically on a rigid slab, with imaginary modes and those under 50 cm⁻¹ raised to that, which understates the entropy of what is loosely bound.", "°C": [200, 300, 400], "rev-vdW-DF2_zero_point_change_on_adsorbing_eV": 0.03, "free_energy_of_adsorption_at_10_Pa_eV": {"rev-vdW-DF2": [-2.1, -1.8, -1.5], "r²SCAN+rVV10": [-2.3, -2.0, -1.7], "optB88-vdW": [-1.99, -1.68, -1.39], "RPBE": [-0.81, -0.5, -0.21]}, "log10_rate_constant_per_s": {"rev-vdW-DF2": [-18.4, -11.8, -7.3], "r²SCAN+rVV10": [-20.4, -13.5, -8.7], "optB88-vdW": [-17.1, -10.8, -6.4], "RPBE": [-4.5, -0.4, 2.4], "range": [15.9, 13.1, 11.1], "range_without_RPBE": [3.3, 2.7, 2.3]}}, "in_rev-vdW-DF2": {"bonded": "C to 2 Si and 1 Ti; C to 1 Si and 1 Ti; C to 1 Ti (×2)", "bonds_to_the_slab_Å": {"C1–Si(s)": [2.07, 2.1], "C1–Ti(s)": [2.12], "C3–Si(s)": [1.89], "C3–Ti(s)": [2.36], "C4–Ti(s)": [2.34], "C6–Ti(s)": [2.41]}, "own_bonds_Å": {"C1–H2": 1.13, "C1–C3": 1.49, "C3–C4": 1.42, "C4–H5": 1.1, "C4–C6": 1.4, "C6–H7": 1.09, "C6–H8": 1.09}, "bader_charge_e": -2.12, "bader_charges_e": {"C1": -1.06, "H2": -0.01, "C3": -0.83, "C4": -0.11, "H5": 0.03, "C6": -0.22, "H7": 0.04, "H8": 0.04}, "work_function_eV": {"clean": 4.38, "with_it": 4.33}, "d_band_centre_of_the_bonded_atoms_when_clean_eV": 0.95, "largest_move_of_a_slab_atom_Å": 0.16, "wavenumbers_cm-1": "120 187 261 287 355 391 400 469 603 633 726 770 905 925 1083 1107 1206 1245 1393 1476 2662 3000 3043 3131", "poses_and_their_eV_above_it_on_the_structures_mesh": [["C to 2 Si and 1 Ti; C to 1 Si and 1 Ti; C to 1 Ti (×2)", 0.0], ["C to 2 Si and 1 Ti; C to 1 Si and 1 Ti; C to 1 Ti (×2)", 0.05], ["C to 1 Si and 1 Ti (×2); C to 1 Ti", 0.17], ["C to 2 Si and 1 Ti; C to 1 Si and 2 Ti; C to 1 Ti (×2)", 0.25], ["C to 2 Si; C to 1 Si and 1 Ti; C to 1 Ti; C to 2 Ti; H to 1 Ti", 0.28]], "structure_Å": "C1 0.00 0.00 0.76; H2 -0.25 -0.64 1.67; C3 0.80 1.21 1.10; C4 1.84 1.15 2.07; H5 2.02 0.17 2.53; C6 2.81 2.14 2.28; H7 2.59 3.20 2.09; H8 3.64 1.94 2.95; Si(s) 1.41 -0.61 -0.67; Si(s) -1.45 0.60 -0.58; Ti(s) -0.75 -1.76 -0.14; Si(s) 0.31 2.65 0.00; Ti(s) 2.86 1.42 -0.02"}, "run_times": ["a search for a fragment's poses with the learned potential PET-MAD (80 atoms): 472 s on 16 vCPUs (Intel Xeon).", "relaxations with a learned potential, and not DFT (80 atoms): 22 s on one shared H100.", "rev-vdW-DF2 relaxation of a slab, 6 runs (72 to 80 atoms): 31 to 255 s each on 16 vCPUs (AMD EPYC, Intel Xeon).", "rev-vdW-DF2 single point on a slab, with a search for lower electronic states, 3 runs (72 to 80 atoms): 14 to 344 s each on 16 vCPUs (AMD EPYC, Intel Xeon).", "r²SCAN+rVV10 single point on a slab, with a search for lower electronic states, 2 runs (72 to 80 atoms): 104 to 514 s each on 16 vCPUs (AMD EPYC, Intel Xeon).", "optB88-vdW single point on a slab, with a search for lower electronic states, 2 runs (72 to 80 atoms): 31 to 127 s each on 16 vCPUs (AMD EPYC, Intel Xeon).", "RPBE single point on a slab, with a search for lower electronic states, 2 runs (72 to 80 atoms): 40 to 67 s each on 16 vCPUs (Intel Xeon).", "rev-vdW-DF2 force constants of an adsorbate by finite differences in the DFT code, 2 runs (80 atoms): 424 to 913 s each on 16 vCPUs (Intel Xeon)."]}